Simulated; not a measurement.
{"formula": "Co(SO4)2", "space_group": "P1", "property": "band gap", "method": {"name": "HSE06, without phonons or spin–orbit coupling", "program": "dft", "known_error": "In our tests on 44 magnetic insulators of 3d metals, HSE06 missed the measured gap, mostly an edge of absorption, by 0.7 eV on average, and was usually too wide."}, "notes": ["HSE06 can hold up moments and open a false gap in a compound that is really a metal, as many with one d electron or a mixed valence are.", "Coordinates of k are in the reciprocal axes of the conventional cell.", "The remaining notes are on the crystal's structure and ground state.", "r²SCAN+U can choose the wrong magnetic order, or give one to a crystal that really has none.", "With a U, an order of the d orbitals can distort a crystal far more than it really does."], "caution": "The crystal's structure or ground state is in some doubt; see the notes after the results.", "structure": {"cell": {"a": 7.982, "b": 8.011, "c": 8.853, "alpha": 116.29, "beta": 91.6, "gamma": 117.8}, "sites": [["Co", "1a", 0, 0, 0], ["Co", "1a", 0.2103, 0.3986, 0.5931], ["Co", "1a", 0.6797, 0.3714, 0.0879], ["S", "1a", 0.0875, 0.4833, 0.2812], ["S", "1a", 0.3049, 0.1728, 0.786], ["S", "1a", 0.3869, 0.1786, 0.2839], ["S", "1a", 0.5907, 0.9001, 0.7949], ["S", "1a", 0.7979, 0.8998, 0.2808], ["S", "1a", 0.8982, 0.4886, 0.7999], ["O", "1a", 0.0874, 0.5407, 0.7602], ["O", "1a", 0.1119, 0.3033, 0.1462], ["O", "1a", 0.1522, 0.5187, 0.4553], ["O", "1a", 0.1865, 0.0009, 0.1571], ["O", "1a", 0.1883, 0.0408, 0.8604], ["O", "1a", 0.1909, 0.673, 0.2664], ["O", "1a", 0.2118, 0.2799, 0.754], ["O", "1a", 0.3226, 0.034, 0.6194], ["O", "1a", 0.3555, 0.3042, 0.4566], ["O", "1a", 0.4707, 0.6747, 0.761], ["O", "1a", 0.4907, 0.3423, 0.229], ["O", "1a", 0.5011, 0.0954, 0.3124], ["O", "1a", 0.5063, 0.3521, 0.9174], ["O", "1a", 0.5437, 0.9168, 0.6413], ["O", "1a", 0.5532, 0.0444, 0.9465], ["O", "1a", 0.5945, 0.8061, 0.3009], ["O", "1a", 0.7273, 0.2895, 0.6457], ["O", "1a", 0.7961, 0.9316, 0.1301], ["O", "1a", 0.803, 0.9739, 0.8313], ["O", "1a", 0.8208, 0.7133, 0.2462], ["O", "1a", 0.8673, 0.3917, 0.2412], ["O", "1a", 0.8721, 0.6741, 0.8494], ["O", "1a", 0.8854, 0.4295, 0.9372], ["O", "1a", 0.9455, 0.0999, 0.4414]], "relaxed_in": "r²SCAN+U (U = 2.3 eV on Co)", "starting_structure": "a calculated one from the Materials Project"}, "values": {"band_gap_eV": 1.13, "gap_type": "direct", "valence_top_at": "zone-boundary point k = (0, 0.5, 0)", "conduction_bottom_at": "zone-boundary point k = (0, 0.5, 0)", "least_direct_gap_eV": 1.13, "sizes_of_the_largest_moments_within_atomic_spheres_μB": {"Co": 3.08, "O": 0.49}}, "ground_state": {"method": "r²SCAN+U", "program": "dft", "energy_above_hull_meV_per_atom": 141, "band_gap_eV": 0.31, "magnetic_order": "ferrimagnetic", "kind_of_order_is_decided_in_this_method": false}, "notes_on_the_results": {"notes": ["Both edges belong to the minority spin.", "The conduction bands are as low at the zone-boundary point k = (0, 0.5, −0.5), to within 0.01 eV.", "The remaining notes are on the crystal's structure and ground state.", "The crystal's relaxation began in space group R3 with 33 atoms in the primitive cell, and didn't keep that symmetry.", "The magnetic order is undecided, since the lowest states are too close to rank with confidence."]}, "run_times": {"this_property": ["HSE06 single point with band energies (33 atoms, 3×3×3 k-mesh, bands at 11 k-points, spin-polarised): 4.0 min on 32 vCPUs (Intel Xeon)."]}}